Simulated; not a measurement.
{"formula": "NbFe2", "space_group": "P6_3/mmc", "property": "relaxed structure and ground state", "method": {"name": "r²SCAN-L", "program": "VASP 6.6.1", "in_general": "The crystal is relaxed with density functional theory in VASP, a plane-wave PAW code, using r²SCAN-L, a meta-GGA functional that takes the density's Laplacian in place of the orbitals' kinetic energy, with spin. DFT starts from a learned potential's guess (PET-MAD or PET-OMat) where that lies near the starting structure, and from the starting structure too where the guess goes far. A few collinear magnetic orders are tried wherever a moment survives, and the relaxation keeps the starting symmetry unless such an order lowers it. All this is at 0 K, for perfectly ordered crystals, without zero-point energy, spin–orbit coupling, a Hubbard U or long-range dispersion forces. VASP gives the energies, forces and stresses, and our own optimiser moves the atoms and the cell, with the stress corrected for the finite cutoff. With moments it converges badly in VASP at these settings. In our tests on 16 small magnets a tenth of its runs failed, and only four crystals had a result after four or more hours on 16 CPUs. Four elements that it doesn't take here converged in it to energies that seem too low by over 0.1 eV per atom, and a compound could do the same.", "caveats": ["In our tests this functional took one or more elements, which it isn't run on, to energies that seem too low by over 0.1 eV per atom. A compound could do the same."]}, "structure": {"cell": {"a": 4.786, "c": 7.982}, "sites": [["Nb", "4f", "1/3", "2/3", 0.0676], ["Fe", "2a", 0, 0, 0], ["Fe", "6h", 0.8294, 0.6588, 0.25]], "relaxed_in": "r²SCAN-L", "starting_structure": "a calculated one from the Materials Project", "before_relaxation": {"space_group": "P6_3/mmc", "cell": {"a": 4.777, "c": 8.078}, "sites": [["Nb", "4f", "1/3", "2/3", 0.0669], ["Fe", "2a", 0, 0, 0], ["Fe", "6h", 0.8297, 0.6594, 0.25]]}}, "values": {"volume_Å3_per_atom": 13.19, "density_g_per_cm3": 8.58, "formation_energy_eV_per_atom": -0.117, "band_gap_eV": 0.0, "magnetic_order": "antiferromagnetic", "net_spin_moment_μB_per_formula_unit": 0.0, "largest_atomic_spin_moment_μB": 2.04}, "notes_on_the_results": {"notes": ["Relaxed NbFe₂: space group P6_3/mmc, 12 atoms in the primitive cell, 13.19 Å³ per atom, 8.58 g/cm³", "Neighbours: Nb has 12 Fe (6 at 2.80, 3 at 2.82 and 3 at 2.87 Å) and 4 Nb (1 at 2.91 and 3 at 2.97 Å). Fe1 has 6 Fe at 2.45 Å and 6 Nb at 2.82 Å [icosahedron]. Fe2 has 6 Fe (2 at 2.34 and 4 at 2.45 Å) and 6 Nb (4 at 2.80 and 2 at 2.87 Å) [icosahedron].", "Formation energy: −0.117 eV per atom, from bcc Nb (space group Im-3m) and ferromagnetic bcc Fe (space group Im-3m).", "Magnetism: undecided, since the lowest states are too close to rank with confidence. One has a net moment of 1.2 μB per formula unit, and the results here are for another, which is antiferromagnetic, with no net moment. Spins are parallel out to 2.34 Å, and opposed in half of the Fe1–Fe2 pairs at 2.45 Å and in none of the Fe2–Fe2 pairs at 2.45 Å. The spins form (001) layers 2.0 Å apart, two up and two down. The moments within atomic spheres, whose radii are about 0.4 of each atom's shortest bond and so grow with it, are Nb ±0.20 and ±0.03; Fe1 ±2.04; Fe2 ±1.71 μB.", "This is the lowest state found from 26 collinear starts (four more did not converge). On the structure relaxed from parallel spins, rougher runs with fewer k-points give the states these energies in meV per Fe, by the share of pairs that are opposed: none of Fe2–Fe2 at 2.34 Å, half of Fe1–Fe2 at 2.45 Å, none of Fe2–Fe2 at 2.45 Å and none of Fe1–Fe1 at 3.99 Å, −23; this order (none of Fe2–Fe2 at 2.34 Å, half of Fe1–Fe2 at 2.45 Å, none of Fe2–Fe2 at 2.45 Å and all of Fe1–Fe1 at 3.99 Å), −21; parallel, −2.6; none of Fe2–Fe2 at 2.34 Å, all of Fe1–Fe2 at 2.45 Å, none of Fe2–Fe2 at 2.45 Å and none of Fe1–Fe1 at 3.99 Å, 0. With the full k-points, this state lies 17.6 meV per Fe below the state that parallel spins led to. The order that is lowest in the list ends 0.2 meV per Fe above this one. Some spins of a parallel start turned over by themselves, so there is no relaxed parallel state to compare with. Relaxing this state failed or led to another, so its structure is not its own minimum. The list leaves out further states, from +17.0 up.", "Band gap (r²SCAN-L): none, so it is a metal. The density of states at the Fermi level, averaged over about 0.1 eV, is 0.68 per eV per atom."]}, "run_times": {"this_calculation": ["VASP, r²SCAN-L single point, 8 runs (12 atoms, light settings): from 5.4 min (196 k-points) to 77 min (192 k-points, spin-polarised) on 4 vCPUs, summing to 5.1 h.", "VASP, r²SCAN-L single point, 26 runs (spin-polarised): from 8.4 min (12 atoms, 196 k-points, light settings) to 5.0 h (24 atoms, 128 k-points) on 16 vCPUs, summing to 29 h.", "The learned potential PET-OMat, finite-difference Hessian to precondition DFT's relaxation, 7 runs: from 8 s to 13 s (both of those: 12 atoms) on 4 vCPUs (AMD EPYC), summing to 76 s.", "VASP, r²SCAN-L relaxation, with its SCF unconverged, 3 runs (12 atoms, 196 k-points, spin-polarised): 71 min to 2.5 h each on 16 vCPUs, summing to 4.9 h.", "VASP, r²SCAN-L relaxation, with its SCF unconverged, 2 runs (24 atoms, 60 k-points, spin-polarised): 2.4 to 3.7 h each on 32 vCPUs (Intel Xeon).", "VASP, check of an input that wasn't run, unfinished, 5 runs: 2 to 3 s each on 16 vCPUs, summing to 12 s.", "VASP, check of an input that wasn't run, unfinished: 3 s on 4 vCPUs (AMD EPYC).", "VASP, check of an input that wasn't run, unfinished, 2 runs: 2 s each on 32 vCPUs.", "VASP, r²SCAN-L relaxation, 3 runs (12 atoms, spin-polarised): from 69 min (196 k-points, 6 steps) to 2.8 h (320 k-points, 10 steps) on 16 vCPUs (Intel Xeon), summing to 5.1 h.", "VASP, r²SCAN-L single point, with its SCF unconverged, 6 runs (spin-polarised, light settings): from 2.0 h (12 atoms, 196 k-points) to 5.4 h (24 atoms, 96 k-points) on 16 vCPUs, summing to 20 h.", "VASP, r²SCAN-L single point, with its SCF unconverged, 2 runs (12 atoms, 196 k-points, spin-polarised, light settings): 2.6 to 3.4 h each on 4 vCPUs.", "VASP, r²SCAN-L single point, with its SCF unconverged (24 atoms, 160 k-points, spin-polarised): 9.2 h on 32 vCPUs (AMD EPYC).", "VASP, r²SCAN-L relaxation, unfinished (12 atoms, 196 k-points, spin-polarised): 6.0 h on 16 vCPUs (AMD EPYC).", "VASP, r²SCAN-L relaxation, unfinished (24 atoms, 54 k-points, spin-polarised): 10 h on 32 vCPUs (AMD EPYC).", "VASP, r²SCAN-L single point, unfinished (24 atoms, 160 k-points, spin-polarised): 10 h on 32 vCPUs (AMD EPYC).", "VASP, r²SCAN-L single point with band energies (12 atoms, 405 k-points, bands at 125 k-points, spin-polarised): 30 min on 32 vCPUs (AMD EPYC).", "Together these used 2231 vCPU-hours."]}}